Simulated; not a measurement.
{"title": "Diffusion of Ga through Al₃Sc, by Al vacancies", "series": ["Ga in intermetallic compounds, on a host atom's site", "Guests in Al₃Sc, on the Al site"], "method": "Plane-wave PAW DFT in our DFT code, in a neutral periodic cell of the ideal crystal, of fixed size, at 0 K, with no zero-point energy or spin–orbit coupling. The learned potential PET-OMat-S 1.0 proposed starting structures, and gives none of the values. r²SCAN relaxed them with quicker settings: a 2×2×2 k-mesh, a smearing of 0.2 eV, coarser grids, larger cores for a host's late metals, and plane waves that fade out around 390 eV. r²SCAN's energies are single points at those structures, on a 6×6×6 mesh (interpolated from a coarser one) with that cutoff at 390 eV and a search for lower electronic and magnetic states, and are extrapolated from a smearing of 0.1 eV to none. PBEsol, RPBE and optB86b-vdW gave single points on the coarse mesh, with spin only where r²SCAN has moments and with those structures stretched to each one's own lattice, and take r²SCAN's correction for the mesh.", "search": "The potential found 8 forms and tried 23 paths between them. r²SCAN then made 9 relaxations, screened the saddles that could matter by single points, and made 5 climbing-image elastic bands, from bent starts. No saddle's vibrations were calculated. The search allows one vacancy, within 5.3 Å of the guest, and at most one host atom on a wrong site, so it leaves out clusters of vacancies. This is diffusion through the perfect lattice, while in a real film grain boundaries are often much faster.", "definitions": "The migration barrier is the highest saddle of the lowest path found on which the guest can travel without end, over the defect's lowest form. The pair has to travel as a whole, so the vacancy must also get round the guest, or leave it and come back. A binding energy is positive where the two attract. The activation energies are the highest saddle over the lone guest on its site, with and without the cost of making the vacancy, and hold at low temperature while few guests are paired. But where a vacancy costs less than the binding energy, most guests on these sites are paired in equilibrium, so the one with equilibrium vacancies counts from the pair, and equals the migration barrier. Clusters aren't allowed for. A guest that prefers another sort of site has to pay that difference too. A removed host atom goes to a reservoir at either of two limits. Each is where the host meets that pure element (face-centred cubic Al; hexagonal close-packed Sc) or, if that comes first, where the other element's vacancies cost nothing. Each method has its own limits, which are named as in r²SCAN. These are outer bounds, which ignore antisites, the host's other compounds and any that the guest would form. A relaxation volume is by how much the defect would swell a free crystal, and directions are on the conventional cell's three axes.", "known_errors": "Against measurements, the main method's activation energies with equilibrium vacancies, taken at a pure element's chemical potential or midway between the two and not at these records' narrower limits, were 51% off on average (2.25 eV, and at worst 101% too high, for Mo in MoSi₂) for 10 cases in TiC, ZrC, NbC, NiAl, MoSi₂, TiSi₂, CoSi₂ and TiN, and 9 were too high. That misses our mark for the values. The other functionals erred alike. The cell's size and the search's limits explain a part. The rest, which wasn't tested, is probably that real samples are off stoichiometry, and diffuse by clusters of defects or along boundaries. So diffusion in a real film may be many decades faster. The barrier wasn't checked apart from the other terms. In tests, a final mesh 1.6 times as dense moved 9 barriers by 0.01 eV on average (0.4% of their size, and 0.03 eV at most), and 21 vacancies' formation energies by 0.03 eV on average (1.4% of their size, and 0.13 eV at most). Cells of twice the size moved 14 barriers by 0.09 eV on average (3.0% of their size, and 0.39 eV at most), and 12 vacancies' formation energies by 0.07 eV on average (2.3% of their size, and 0.29 eV at most). VASP in our DFT code's place moved 7 barriers by 0.01 eV on average (0.3% of their size, and 0.02 eV at most), and 4 vacancies' formation energies by 0.01 eV on average (0.3% of their size, and 0.02 eV at most). The search can miss a lower path or form. Of 53 routes that a test searched again, twice as hard and with other potentials, 4 ended with a saddle or a resting form over 0.1 eV lower, and 2 with one that much higher, by up to 23% of the barrier. Binding energies are less sure in proportion. The denser mesh moved 7 of them by 0.03 eV on average (9% of their size, and 0.06 eV at most), and the larger cells moved 10 by 0.04 eV (10%, and 0.14 eV at most).", "host": {"name": "Al₃Sc", "structure": "Cu₃Au type", "space_group": "Pm-3m (221)", "r²SCAN lattice constants, Å": [4.087, 4.087, 4.087], "r²SCAN bulk modulus, GPa": 94, "supercell": "108 sites, at least 12.26 Å from their images", "formation energy, eV per atom": {"r²SCAN": -0.49, "PBEsol": -0.47, "RPBE": -0.44, "optB86b-vdW": -0.48}, "r²SCAN mean Bader charges, e": {"Al": -0.42, "Sc": 1.25}, "r²SCAN chemical potentials, in eV from the pure elements'": {"Al-rich": {"Al": 0.0, "Sc": -1.97}, "Sc-rich": {"Al": -0.66, "Sc": 0.0}}}, "values": {"migration barrier, eV": {"r²SCAN": 1.13, "PBEsol": 1.06, "RPBE": 0.98, "optB86b-vdW": 1.0}, "vacancy's formation energy, eV": {"against pure Al": {"r²SCAN": 1.51, "PBEsol": 1.57, "RPBE": 1.35, "optB86b-vdW": 1.45}, "Al-rich": {"r²SCAN": 1.51, "PBEsol": 1.57, "RPBE": 1.35, "optB86b-vdW": 1.45}, "Sc-rich": {"r²SCAN": 0.86, "PBEsol": 0.94, "RPBE": 0.76, "optB86b-vdW": 0.81}}, "activation energy with equilibrium vacancies, eV": {"Al-rich": {"r²SCAN": 2.55, "PBEsol": 2.55, "RPBE": 2.23, "optB86b-vdW": 2.37}, "Sc-rich": {"r²SCAN": 1.89, "PBEsol": 1.92, "RPBE": 1.65, "optB86b-vdW": 1.73}}, "binding energy of the lowest pair, eV": {"r²SCAN": 0.1, "PBEsol": 0.08, "RPBE": 0.09, "optB86b-vdW": 0.08}, "activation energy at a fixed concentration of vacancies, eV": {"r²SCAN": 1.03, "PBEsol": 0.98, "RPBE": 0.89, "optB86b-vdW": 0.92}, "r²SCAN binding energy of a pair 5.01 Å apart, partly with the quicker settings, eV": 0.01, "the path's highest hop that moves the guest": {"in which": "the guest moves 2.79 Å", "its top over the lowest pair, eV": {"r²SCAN": 0.88, "PBEsol": 0.85, "RPBE": 0.74, "optB86b-vdW": 0.78}}, "directions": "That barrier is for travel in all three dimensions.", "agreement": "r²SCAN, PBEsol, RPBE and optB86b-vdW put the migration barrier from 0.98 to 1.13 eV, a spread of 13% of r²SCAN's value."}, "rates": {"about": "Each is log₁₀ of a rate in s⁻¹, as ν exp(−E/kT) with that functional's energy. ν is 5 THz, the frequency in a sine-shaped well of the limiting hop's r²SCAN height, length and mass. That leaves out the entropy and the number of equivalent hops, which can add two or more decades, and an error of 0.1 eV is 0.75 decades at 400 °C.", "one pair's passages over the highest saddle": {"100 °C": {"r²SCAN": -2.6, "PBEsol": -1.6, "RPBE": -0.5, "optB86b-vdW": -0.8}, "400 °C": {"r²SCAN": 4.2, "PBEsol": 4.8, "RPBE": 5.4, "optB86b-vdW": 5.2}, "800 °C": {"r²SCAN": 7.4, "PBEsol": 7.7, "RPBE": 8.1, "optB86b-vdW": 8.0}}}, "the lowest form, in r²SCAN": {"form": "The guest is on a site of Al, 0.05 Å from its centre. Empty site: Al (2.8 Å from the guest).", "guest's nearest atoms' distances, Å": {"Al": [2.85, 2.85, 2.89, 2.91, 2.92, 2.92, 2.93], "Sc": [2.85, 2.85, 2.9, 2.9]}, "guest's Bader charge, e": -1.05, "guest's Bader volume, Å³": 23.3, "guest's moment, μB": 0.0, "relaxation volume, Å³": -1.8, "atoms around the guest (x y z from it, Å)": "Al 2.02 0.01 2.01; Al -2.02 0.01 2.01; Sc 2.03 -2.00 -0.05; Sc -2.03 -2.00 -0.05; Al 0.00 -2.02 -2.06; Sc 2.03 2.06 -0.04; Sc -2.03 2.06 -0.04; Al 0.00 2.10 2.01; Al -2.05 0.03 -2.09; Al 2.05 0.03 -2.09; Al 0.00 2.06 -2.08"}, "the highest saddle, in r²SCAN": {"on a hop in which": "an atom of Al moves 2.83 Å", "that atom's nearest atoms' distances, Å": {"Al": [2.53, 2.54, 2.93, 2.95], "Sc": [2.77, 2.77]}, "guest's nearest atoms' distances, Å": {"Al": [2.85, 2.85, 2.86, 2.92, 2.93, 2.93, 2.96, 3.42], "Sc": [2.87, 2.87, 2.91, 2.91]}, "guest's Bader charge, e": -0.99, "guest's Bader volume, Å³": 22.4, "guest's moment, μB": 0.0, "relaxation volume, Å³": 2.1, "atoms around the guest (x y z from it, Å)": "Al -0.05 2.03 2.00; Al -0.05 -2.03 2.00; Al 2.02 0.00 -2.03; Sc 1.95 -2.11 -0.06; Sc 1.95 2.11 -0.06; Sc -2.10 2.02 -0.04; Sc -2.10 -2.02 -0.04; Al -0.07 2.04 -2.09; Al -0.07 -2.04 -2.09; Al -2.14 0.00 2.01; Al -2.11 0.00 -2.08; Al 3.20 0.00 1.23"}, "path": {"about": "Energies here are r²SCAN's with the quicker settings, over form A, which is the lowest with the final ones. These hops can be repeated without end, and each round advances the guest by 2.36 Å along [1 1 -1] on average.", "forms": {"A": {"energy, eV": 0.0, "form": "The guest is on a site of Al, 0.05 Å from its centre. Empty site: Al (2.8 Å from the guest)."}, "B": {"energy, eV": 0.12, "form": "The guest is on a site of Al, 0.04 Å from its centre. Empty site: Al (4.0 Å from the guest)."}}, "hops": [{"from": "A", "to": "B", "in which": "an atom of Al moves 2.83 Å", "top, eV": 1.12}, {"from": "B", "to": "A", "in which": "an atom of Al moves 2.83 Å", "top, eV": 1.12}, {"from": "A", "to": "A", "in which": "an atom of Al moves 2.82 Å", "top, eV": 1.03}, {"from": "A", "to": "A", "in which": "the guest moves 2.79 Å", "top, eV": 0.87}]}, "run_times": ["r²SCAN relaxation of the perfect supercell, in our DFT code (108 atoms): 33 s on 16 vCPUs (AMD EPYC).", "r²SCAN single points at the full cutoff, on the fine mesh with a search for lower electronic states, and on the coarse mesh, in our DFT code, 10 runs (107 to 108 atoms): 407 to 1,149 s each on 16 vCPUs (AMD EPYC, Intel Xeon).", "single points in PBEsol, RPBE, optB86b-vdW, in our DFT code, 4 runs (107 to 108 atoms): 71 to 601 s each on 8 vCPUs (AMD EPYC, Intel Xeon).", "relaxations of a reference crystal or molecule in each functional, in our DFT code, 8 runs (1 to 8 atoms): 5 to 217 s each on 8 vCPUs (AMD EPYC, Intel Xeon).", "a search for forms and paths with the learned potential PET-OMat-S 1.0, which only proposes structures (107 atoms): 268 s on 8 vCPUs (AMD EPYC).", "a stretch of the search for the lowest path, which is many r²SCAN relaxations and elastic bands, in our DFT code (107 atoms): 1,589 s on 16 vCPUs (Intel Xeon).", "a search for single sites' forms with the learned potential PET-OMat-S 1.0, which only proposes structures, 2 runs (107 to 108 atoms): 66 to 114 s each on 4 vCPUs (AMD EPYC, Intel Xeon).", "r²SCAN relaxations of one site, in our DFT code, 2 runs (107 to 108 atoms): 45 to 89 s each on 8 vCPUs (AMD EPYC)."]}